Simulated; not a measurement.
{"subject": "Segregation of Nb to the coincidence interface of Rh(111) with β-Si3N4(0001)", "series": ["Guests at the coincidence interface of Rh(111) with β-Si3N4(0001), in which the guest changes", "Nb at the interfaces of Rh (fcc), in which the other material or the faces that meet changes"], "method": "Plane-wave PAW r²SCAN, at a cutoff of 510 eV, with no spin–orbit coupling, zero-point energy or entropy. The periodic cell has 293 sites and one guest for every 1.56 nm² of the interface, 13.4 Å from its images. Its size is fixed, and its second interface, whose atoms are held, is 10.7 Å away across the Rh. The learned potential PET-MAD proposed forms at the interface from 33 starts. r²SCAN relaxed 8 of those forms, mostly the likeliest to be lowest. The perfect crystal, in a cell of 108 sites, was searched likewise. The starts had the guest both on sites and in holes, and an atom that it replaces goes to the perfect crystal. A guest beside a vacancy wasn't tried, and a large one may lie lower there. Nor was it tried on the sites of the Si3N4 or inside that, where it may lie lower. Relaxations ran to 0.015 eV/Å, looser than the program's default, on 2 k-points with a Gaussian smearing of 0.25 eV. Each energy is a single point on 19 k-points, at a smearing of 0.15 eV, with a search for lower electronic states, extrapolated to no smearing. In those the program solves a few k-points and interpolates to the rest, which isn't its default, and the search's trials take a coarser mesh. The other cells' meshes are about as dense. The other methods are such single points on r²SCAN's lowest structures, scaled to their own volume of Rh: PBEsol (480 eV, lengths × 0.9943) and RPBE (480 eV, lengths × 1.0142). Neighbours are an element's atoms up to 1.25 times as far as its nearest. A segregation energy is a form's energy less that of the guest's lowest form in the perfect crystal, so a negative one means that the interface binds it. Whether the guest would dissolve or precipitate isn't tested.", "known_errors": "In our tests on 6 cases at interfaces, twice the area moved the lowest segregation energy by 0.04 eV on average (8% of the mean size, and at most 0.11 eV), and the change in the work of separation by 0.07 eV on average (8% of the mean size, and at most 0.18 eV). Harder searches on other potentials found a form over 0.05 eV lower, in the bulk or at the interface, in none of 20 random cases, and on the faces in 4 of 20. None of those tests had a compound wire or SiO2. ", "lab_check": "Too few measurements could be compared to pass or fail our segregation energies at interfaces. Against the only one, a loosely measured enthalpy at Al's interface with Al₂O₃, r²SCAN bound the guest too weakly, by 57% of the measured size.", "clean_interface": {"method": "r²SCAN", "surface_cells_of_wire_and_partner": [25, 3], "angle_between_their_shortest_lattice_vectors_deg": 30.0, "wire_strain_percent": 0, "partner_principal_strains_percent": [2.0, 2.0], "wire_thickness_A": 10.7, "partner_thickness_A": 12.0, "wire_atoms_in_a_full_layer": 25, "wire_atoms_added_at_the_interface": 0, "wires_outer_layers": [{"atoms": 25, "spacing_from_the_partners_first_layer_A": 1.95}], "pairs_across_the_interface": {"Rh-N": {"shortest_A": 2.08, "within_2.56_A": {"pairs_per_nm2": 11.5, "mean_A": 2.2}}, "Rh-Si": {"shortest_A": 2.26, "within_3.04_A": {"pairs_per_nm2": 19.2, "mean_A": 2.67}}}, "work_of_separation_J_m2": 2.5, "work_of_parting_one_layer_within_the_wire_J_m2": 3.88, "found_by": "learned potentials' searches over translations and the number of the wire's atoms, with the lowest forms relaxed in r²SCAN. The orientation and termination were chosen, and the interface was kept sharp."}, "in_the_perfect_crystal": [{"form": "in place of Rh", "r²SCAN": {"site_without_the_guest": {"neighbours": "12 Rh at a mean 2.69 Å", "Voronoi_volume_A3": 13.7}, "guest_to_neighbours_A": {"Rh": [2.69, 2.69, 2.69, 2.69, 2.69, 2.69, 2.69, 2.69, 2.69, 2.69, 2.69, 2.69]}, "guest_Voronoi_volume_A3": 13.8, "largest_move_of_the_host_A": 0.03, "guest_Bader_charge_e": 1.52, "guest_Hirshfeld_moment_muB": 0.0}, "PBEsol": {"guest_Hirshfeld_moment_muB": 0.0}, "RPBE": {"guest_Hirshfeld_moment_muB": 0.0}}], "at_the_interface": [{"form": "in place of Rh, 0.9 Å from the plane", "such_places_per_nm2": 1.92, "r²SCAN": {"site_without_the_guest": {"neighbours": "1 N at a mean 2.08 Å and 9 Rh at a mean 2.71 Å", "Voronoi_volume_A3": 14.3}, "guest_to_neighbours_A": {"N": [2.04], "Rh": [2.63, 2.65, 2.65, 2.68, 2.72, 2.79, 2.86, 2.87, 2.89]}, "guest_Voronoi_volume_A3": 14.4, "largest_move_of_the_host_A": 0.2, "guest_Bader_charge_e": 1.68, "guest_Hirshfeld_moment_muB": 0.0, "segregation_energy_eV": -0.54}, "PBEsol": {"guest_Hirshfeld_moment_muB": 0.0}, "RPBE": {"guest_Hirshfeld_moment_muB": 0.0}}, {"form": "in place of Rh, 0.8 Å from the plane", "such_places_per_nm2": 1.92, "r²SCAN": {"site_without_the_guest": {"neighbours": "1 N at a mean 2.11 Å and 9 Rh at a mean 2.72 Å", "Voronoi_volume_A3": 14.3}, "guest_to_neighbours_A": {"N": [2.08], "Rh": [2.62, 2.66, 2.67, 2.68, 2.71, 2.73, 2.73, 2.79, 2.81]}, "guest_Voronoi_volume_A3": 13.9, "largest_move_of_the_host_A": 0.19, "guest_Bader_charge_e": 1.67, "guest_Hirshfeld_moment_muB": 0.0, "segregation_energy_eV": -0.37}}, {"form": "in place of Rh, 3.2 Å from the plane", "such_places_per_nm2": 0.64, "r²SCAN": {"site_without_the_guest": {"neighbours": "12 Rh at a mean 2.69 Å", "Voronoi_volume_A3": 13.8}, "guest_to_neighbours_A": {"Rh": [2.67, 2.67, 2.67, 2.69, 2.69, 2.69, 2.7, 2.7, 2.7, 2.72, 2.72, 2.72]}, "guest_Voronoi_volume_A3": 13.8, "largest_move_of_the_host_A": 0.03, "guest_Bader_charge_e": 1.54, "guest_Hirshfeld_moment_muB": 0.0, "segregation_energy_eV": -0.37}}, {"form": "in place of Rh, 3.2 Å from the plane", "such_places_per_nm2": 1.92, "r²SCAN": {"site_without_the_guest": {"neighbours": "12 Rh at a mean 2.69 Å", "Voronoi_volume_A3": 13.8}, "guest_to_neighbours_A": {"Rh": [2.6, 2.66, 2.68, 2.68, 2.68, 2.69, 2.69, 2.7, 2.72, 2.73, 2.74, 2.78]}, "guest_Voronoi_volume_A3": 13.8, "largest_move_of_the_host_A": 0.06, "guest_Bader_charge_e": 1.53, "guest_Hirshfeld_moment_muB": 0.0, "segregation_energy_eV": -0.3}}, {"form": "in place of Rh, 3.2 Å from the plane", "such_places_per_nm2": 1.92, "r²SCAN": {"site_without_the_guest": {"neighbours": "12 Rh at a mean 2.70 Å", "Voronoi_volume_A3": 14.0}, "guest_to_neighbours_A": {"Rh": [2.65, 2.67, 2.67, 2.69, 2.69, 2.69, 2.71, 2.72, 2.73, 2.77, 2.78, 2.79]}, "guest_Voronoi_volume_A3": 14.1, "largest_move_of_the_host_A": 0.06, "guest_Bader_charge_e": 1.54, "guest_Hirshfeld_moment_muB": 0.0, "segregation_energy_eV": -0.29}}, {"form": "in place of Rh, 3.2 Å from the plane", "such_places_per_nm2": 1.92, "r²SCAN": {"site_without_the_guest": {"neighbours": "12 Rh at a mean 2.69 Å", "Voronoi_volume_A3": 13.7}, "guest_to_neighbours_A": {"Rh": [2.6, 2.62, 2.67, 2.68, 2.68, 2.69, 2.7, 2.73, 2.74, 2.74, 2.75, 2.76]}, "guest_Voronoi_volume_A3": 13.8, "largest_move_of_the_host_A": 0.07, "guest_Bader_charge_e": 1.52, "guest_Hirshfeld_moment_muB": 0.0, "segregation_energy_eV": -0.21}}, {"form": "in place of Rh, 1.0 Å from the plane (the tightest site)", "such_places_per_nm2": 1.92, "r²SCAN": {"site_without_the_guest": {"neighbours": "1 N at a mean 2.08 Å, 1 Si at a mean 2.40 Å and 9 Rh at a mean 2.69 Å", "Voronoi_volume_A3": 12.8}, "guest_to_neighbours_A": {"N": [2.02], "Rh": [2.56, 2.59, 2.6, 2.65, 2.7, 2.76, 2.77, 2.77, 2.9], "Si": [2.6]}, "guest_Voronoi_volume_A3": 13.0, "largest_move_of_the_host_A": 0.17, "guest_Bader_charge_e": 1.64, "guest_Hirshfeld_moment_muB": 0.0, "segregation_energy_eV": -0.11}}, {"form": "in place of Rh, on the plane (the roomiest site)", "such_places_per_nm2": 1.92, "r²SCAN": {"site_without_the_guest": {"neighbours": "9 Rh at a mean 2.67 Å, 2 Si at a mean 3.23 Å and 5 N at a mean 3.43 Å", "Voronoi_volume_A3": 15.2}, "guest_off_that_site_A": 1.02, "guest_to_neighbours_A": {"N": [2.27, 2.44, 2.48], "Rh": [2.48, 2.53, 2.77, 2.82], "Si": [2.84, 3.0, 3.1]}, "guest_Voronoi_volume_A3": 14.7, "largest_move_of_the_host_A": 0.27, "guest_Bader_charge_e": 1.68, "guest_Hirshfeld_moment_muB": 0.0, "segregation_energy_eV": 0.09}}], "lowest_form": {"segregation_energy_eV": {"r²SCAN": -0.54, "PBEsol": -0.52, "RPBE": -0.52}, "agreement": "The methods agree on the sign. In r²SCAN, PBEsol and RPBE the interface binds the guest. They span 0.02 eV, or 4% of the largest."}, "cohesion": {"method": "The cell is parted between its two materials by 13 Å of vacuum, with a dipole correction, and relaxed. The change in the work of separation is the guest's energy on the faces less that in its lowest form at the interface (Rice and Wang's measure), so a positive one strengthens it and a negative one embrittles it. This is ideal brittle parting, with no plasticity, and it matters only as far as the guest gathers there. r²SCAN relaxed 6 of the potential's forms on the faces. The two materials stay joined at the cell's second interface.", "lab_check": "This sort missed its lab check, of the sign of a guest's effect on adhesion. With the guest in the lowest form that counted on either face, r²SCAN (in some cases r²SCAN+rVV10) had the right sign in 12 of 13 cases where it lowers a measured adhesion, and in 6 of 11 where it raises one (3 of 11 before we found values on oxides' faces unsound, and stopped counting them). With the guest kept on the wire's face those were 9 of 13 and 9 of 11. Most of the measurements are loose, and a bare face can be far more reactive than a real one.", "doubts": ["Some of these results are doubtful; see the notes after them."], "with_the_guest_on_the_face_of_the_wire": {"form": "in place of Rh, 2.1 Å beneath the outermost plane of the face of Rh", "r²SCAN": {"site_without_the_guest": {"neighbours": "12 Rh at a mean 2.68 Å", "Voronoi_volume_A3": 13.5}, "guest_to_neighbours_A": {"Rh": [2.63, 2.63, 2.63, 2.68, 2.68, 2.68, 2.68, 2.68, 2.68, 2.74, 2.74, 2.74]}, "guest_Voronoi_volume_A3": 13.6, "largest_move_of_the_host_A": 0.04, "guest_Bader_charge_e": 1.55, "guest_Hirshfeld_moment_muB": 0.01, "change_in_work_function_eV": -0.03, "segregation_energy_eV": -0.46}, "PBEsol": {"guest_Hirshfeld_moment_muB": 0.0}, "RPBE": {"guest_Hirshfeld_moment_muB": 0.0}, "change_in_work_of_separation_eV_per_guest": {"r²SCAN": 0.08, "PBEsol": 0.1, "RPBE": 0.11}, "at_this_coverage": {"r²SCAN": {"J_m2": 0.01, "percent_of_the_clean_work": 0.3}}, "agreement": "The methods agree on the sign. In r²SCAN, PBEsol and RPBE it raises the work of separation of the interface. They span 0.03 eV, or 27% of the largest."}, "with_the_guest_on_the_face_of_the_other_material": {"form": "added, in the outermost plane of the face of Si3N4", "r²SCAN": {"guest_to_neighbours_A": {"N": [2.07, 2.08, 2.2], "Si": [2.56, 2.85, 2.95, 3.06]}, "largest_move_of_the_host_A": 1.25, "guest_Bader_charge_e": 1.81, "guest_Hirshfeld_moment_muB": 1.02, "change_in_work_function_eV": -0.06, "segregation_energy_eV": 1.42}, "PBEsol": {"guest_Hirshfeld_moment_muB": 0.89}, "RPBE": {"guest_Hirshfeld_moment_muB": 0.99}, "change_in_work_of_separation_eV_per_guest": {"r²SCAN": 1.96, "PBEsol": 1.81, "RPBE": 2.09}, "at_this_coverage": {"r²SCAN": {"J_m2": 0.2, "percent_of_the_clean_work": 8.0}}, "agreement": "The methods agree on the sign. In r²SCAN, PBEsol and RPBE it raises the work of this parting, which isn't the easiest. They span 0.28 eV, or 13% of the largest."}, "notes_on_the_results": {"doubts": ["In r²SCAN, on the faces, the cell without the guest is magnetic, which may be an artefact.", "So its faces are metastable, and the value of a guest that disturbs them is unsure by up to about 0.7 eV.", "The bare Si3N4 is rough and soft. "]}}, "structure": {"about": "The lowest form at the interface, relaxed in r²SCAN, in Å, from the guest outwards. The interface is normal to z.", "cell": [[13.437, 0.0, 0.0], [-6.718, 11.637, 0.0], [0.0, 0.0, 22.73]], "atoms": "Nb 0.00 0.00 0.00; N -0.66 0.59 1.84; Rh 2.62 0.04 -0.08; Rh 1.33 -2.29 -0.07; Rh 1.25 2.31 -0.39; Rh -1.34 -2.29 -0.37; Rh -1.43 2.30 -0.21; Rh -1.36 0.74 -2.33; Rh -2.85 -0.10 -0.26; Rh 1.31 0.76 -2.44; Rh -0.01 -1.52 -2.46; Si -2.35 0.95 1.77; Si 0.30 0.60 3.24; Si -2.05 -2.17 1.77; N 1.32 -0.81 3.15; N -3.06 -0.70 1.84; Si 1.74 2.81 1.77; N 0.98 -3.27 1.73; Rh 2.60 -1.51 -2.41; Rh -0.06 3.13 -2.44; N 3.58 0.18 1.75; Rh -2.73 -1.57 -2.46; Si 0.58 -2.39 3.17; N 1.29 2.03 3.25; N -1.14 -2.20 3.24; Si 3.05 -0.62 3.18; Rh 3.96 -2.25 -0.37; Rh 0.00 4.58 -0.04; Rh 0.03 -4.59 -0.09; N -2.90 1.76 3.20; Rh 3.93 2.50 -0.26; Rh 3.97 0.82 -2.38; Rh -4.09 2.32 -0.25; Rh 1.34 -3.85 -2.38; N -0.71 0.64 4.66; Rh -2.72 3.08 -2.40; Rh -1.37 -3.88 -2.42; Rh 2.63 3.14 -2.48; Rh -4.10 0.78 -2.40; Rh -4.17 -2.42 -0.04; Rh -0.04 1.57 -4.58; Rh -1.38 -0.75 -4.59; Rh 1.30 -0.76 -4.68; N 1.15 4.46 1.73; N 3.53 2.95 1.83; N -3.16 -3.53 1.73; Si 4.63 1.54 1.77; Si -4.83 -1.03 1.81; Rh -2.68 -4.58 -0.04; Si -2.46 0.85 4.63; Rh 5.31 0.07 -0.13; Rh -2.75 4.56 -0.20; N 3.76 -2.19 3.23; Si 1.66 -4.85 1.77; Si 4.21 -2.98 1.76; Rh 2.84 -4.69 -0.26; Rh 2.63 4.83 -0.03; Rh -5.55 0.11 -0.19; Rh -0.05 -3.10 -4.61; Rh 2.67 1.57 -4.62; Si -2.15 -2.19 4.65; Rh -2.73 1.56 -4.60; N -3.14 4.32 1.84; N -3.18 -0.77 4.60; N 1.07 -3.25 4.62; Si 1.80 2.92 4.65; N 3.56 0.25 4.62; N -5.52 0.52 1.84; Si -3.67 3.34 3.12; N 3.43 -4.59 1.83; Rh -1.36 5.44 -2.29; Rh 5.35 -1.52 -2.42; Rh 1.30 5.44 -2.39; Rh -5.42 -1.55 -2.29; Rh 4.03 -3.85 -2.46; Rh -4.06 -3.87 -2.39; Rh 2.64 -3.08 -4.59; Si 0.27 0.64 6.09; Rh 4.00 -0.77 -4.58; Rh -4.09 -0.74 -4.57; Rh 1.29 3.91 -4.61; Rh -2.73 -3.10 -4.60; Rh -1.40 3.90 -4.59; Si 0.63 5.38 3.13; N 1.31 -0.78 6.07; Si -2.12 5.68 1.82; N 1.08 4.52 4.60; Si 0.60 -2.39 6.06; N -5.39 -1.88 3.22; N -1.10 5.61 3.22; Si -3.68 -4.44 3.12; N 1.30 2.08 6.09; N -1.16 -2.21 6.08; N 3.55 3.10 4.60; N 5.61 1.61 3.20; N -3.17 -3.63 4.60; N 1.22 -5.71 3.20; Rh -5.42 3.12 -2.42; Si 4.59 1.67 4.62; Rh -0.04 0.05 -6.80; Si 3.06 -0.59 6.06; Si -4.93 -0.96 4.63; Si 1.78 -4.86 4.63; N -5.41 3.10 3.06; N -2.94 1.69 6.08; N -3.17 4.14 4.61; N 5.93 -3.26 1.72; Rh 6.60 -2.30 -0.04; Si -6.08 1.47 3.12; Si 4.26 -3.06 4.64; Rh -5.37 4.69 -0.22; Rh -4.04 5.43 -2.41; Rh 5.33 1.57 -4.57; Rh 1.31 -5.41 -4.57; Rh -6.79 2.39 -0.24; Rh 5.50 -4.68 -0.04; Rh -1.38 -5.43 -4.58; Rh 4.03 3.91 -4.58; Rh -6.81 0.80 -2.37; Rh -4.06 3.88 -4.60; Rh -1.36 2.35 -6.75; Rh 1.31 2.36 -6.77; Rh -5.43 1.56 -4.60; Rh -1.40 -2.32 -6.77; Rh -2.74 0.03 -6.76; N -5.63 0.64 4.61; Rh 1.28 -2.33 -6.81; Rh 2.68 0.00 -6.81; N 3.54 -4.67 4.60; N 3.78 -2.19 6.08; Si -2.13 5.55 4.63; N -0.72 0.67 7.52; Rh 5.36 -3.08 -4.60; Si -3.67 3.30 6.05; Si -2.47 0.84 7.53; Rh 6.69 -3.85 -2.39; Si 0.60 5.37 6.04; Si -2.13 -2.19 7.53; Rh 6.69 -0.75 -4.57; Rh 3.99 -5.44 -4.56; Rh -0.05 -4.63 -6.75; Rh 4.00 -2.33 -6.76; Rh -4.09 -2.28 -6.73; Rh 4.02 2.35 -6.76; N -3.17 -0.77 7.53; Rh -4.06 2.34 -6.76; N 6.01 -3.23 4.60; Rh -0.05 4.65 -6.79; N 1.07 -3.24 7.50; Si 1.80 2.91 7.54; N -1.15 5.55 6.07; N 3.57 0.26 7.50; Si 6.98 -3.27 3.12; N -5.43 -1.80 6.07; Si -3.66 -4.46 6.04; N 5.56 1.67 6.07; N 1.29 -5.69 6.08; Si -6.49 4.48 3.12; Rh 5.34 0.00 -6.75; Rh 2.65 -4.66 -6.75; Rh 2.70 4.67 -6.73; Rh -2.70 -4.64 -6.79; N -5.41 3.10 6.04; Si -6.12 1.50 6.04; Rh -5.40 0.04 -6.86; Rh -2.75 4.67 -6.87; N 1.07 4.52 7.49; N 3.55 3.11 7.54; N -3.15 -3.62 7.49; Si 4.59 1.69 7.52; Si 0.26 0.64 8.95; Rh -6.73 5.49 -2.36; N -7.61 4.45 1.84; Rh -8.10 3.16 -2.40; Rh -0.18 -1.49 -8.90; Si -4.92 -0.96 7.51; Rh -6.75 3.91 -4.60; Rh 1.42 0.88 -8.90; N 1.31 -0.77 8.96; N -3.16 4.13 7.49; Si 1.80 -4.84 7.52; Si 4.25 -3.04 7.53; Rh -1.35 0.83 -9.07; Si 0.61 -2.38 8.94; Rh 8.03 -4.64 -0.26; Rh -7.98 4.75 -0.18; N 1.29 2.07 8.98; N -1.14 -2.21 8.98; N -5.65 0.64 7.49; Rh -2.78 -1.50 -8.89; Rh 2.67 -1.69 -8.90; Si 3.05 -0.57 8.94; N 3.55 -4.65 7.53; Si -2.13 5.57 7.51; N -2.96 1.69 8.97; Rh 0.08 3.11 -9.19; Rh 6.66 -5.41 -4.54; Rh 8.04 -3.07 -4.54; N 8.03 -4.66 3.03; Rh 5.32 -4.68 -6.73; Si 6.99 -3.24 6.04; Rh 6.67 -2.30 -6.79; Rh 2.71 3.14 -8.89; Rh -2.64 3.16 -8.94; Rh -6.77 2.34 -6.76; Rh -5.42 4.68 -6.76; N -7.44 4.52 4.62; Si -6.45 4.52 6.05; Rh 1.25 -3.87 -9.07; Rh 4.02 0.74 -9.07; N 3.78 -2.17 8.98; Rh -1.43 -3.77 -9.19; Rh -4.06 0.81 -9.15; N 6.01 -3.21 7.49; Si -3.66 3.29 8.93; N -0.77 0.61 10.34; Si 0.59 5.38 8.92; Rh 1.33 5.43 -8.84; Rh -4.07 -3.84 -8.84; Rh 3.99 -3.94 -8.89; Si -9.30 4.64 1.82; N -1.16 5.56 8.94; N -5.42 -1.80 8.94; Rh -5.39 -1.53 -9.02; Si -3.66 -4.46 8.92; Rh -1.40 5.46 -9.02; N 5.56 1.69 8.97; N 1.31 -5.68 8.97; Rh 5.28 -1.64 -9.19; Si -2.50 0.82 10.44; Rh -5.41 3.11 -8.87; Si -2.11 -2.20 10.46; N 1.15 -3.26 10.34; N -5.41 3.11 8.95; Si -6.13 1.50 8.93; Si 0.12 0.63 -10.91; N 3.54 0.35 10.34; Si 1.77 2.91 10.46; N -3.15 -0.79 10.52; N 8.02 -4.65 6.03; N 1.31 -0.76 -11.00; N 1.05 2.11 -10.87; Rh -9.45 5.46 -2.28; N -1.06 -2.42 -10.87; Si 0.69 -2.49 -10.91; Rh -6.75 0.69 -8.94; Si -9.18 4.71 4.63; N 1.11 4.51 10.34; Si 3.10 -0.44 -10.91; N -3.16 -3.57 10.34; Rh -4.10 5.44 -9.15; N -3.05 1.70 -10.87; Rh 8.02 -4.64 -6.68; N -7.43 4.55 7.49; N 3.52 3.11 10.52; Si 4.59 1.74 10.44; Si -4.90 -0.97 10.41; Rh -8.08 4.65 -6.86; N -3.16 4.18 10.34; Si 1.83 -4.85 10.44; N -9.74 5.57 3.22; Si 4.26 -3.00 10.46; N 3.93 -1.99 -10.87; Rh 6.66 -3.89 -8.84; Rh 9.38 -5.44 -4.54; Si 6.99 -3.22 8.92; N -5.62 0.63 10.34; Si -6.44 4.53 8.93; Si -2.13 5.60 10.41; N 3.56 -4.62 10.52; Si -3.66 3.36 -10.95; Si 0.59 5.36 -10.98; N 5.62 1.78 -10.87; N -1.09 5.54 -11.00; N 5.97 -3.23 10.34; N 1.36 -5.77 -10.87; Si -3.64 -4.45 -10.98; N -5.48 -1.84 -11.00; Rh -6.84 5.49 -8.94; Rh -8.08 3.09 -9.15; Si -6.08 1.48 -10.95; N -5.41 3.11 -11.00; N -9.66 5.57 6.07; Si -9.18 4.72 7.51; N 8.02 -4.65 8.94; Si 6.97 -3.21 -10.98; Si -6.50 4.51 -10.95; N -7.46 4.53 10.34; Rh -9.45 5.42 -9.02; N -9.66 5.57 8.94; N 8.03 -4.64 -11.09; Si -9.21 4.71 10.41; N -9.67 5.65 -11.00"}, "run_times": ["relaxations with the learned potential PET-MAD, which propose the guest's sites, 3 runs (108 to 293 atoms): 122 to 375 s each on 16 vCPUs (AMD EPYC, Intel Xeon).", "r²SCAN relaxation, 4 runs (108 to 109 atoms): 135 to 426 s each on 8 vCPUs (AMD EPYC, Intel Xeon).", "r²SCAN single point, with a search for lower electronic states, in the DFT code, 3 runs (108 to 293 atoms): 35 to 326 s each on one H200.", "r²SCAN single point, with a search for lower electronic states, in the DFT code (108 atoms): 348 s on 16 vCPUs (AMD EPYC).", "PBEsol stresses of the perfect crystal, for its lattice, in the DFT code (1 atoms): 6 s on 16 vCPUs (AMD EPYC).", "PBEsol single point, with a search for lower electronic states, in the DFT code (108 atoms): 147 s on 16 vCPUs (Intel Xeon).", "PBEsol single point, with a search for lower electronic states, in the DFT code, 5 runs (108 to 294 atoms): 25 to 86 s each on one H100.", "RPBE stresses of the perfect crystal, for its lattice, in the DFT code (1 atoms): 5 s on 16 vCPUs (AMD EPYC).", "RPBE single point, with a search for lower electronic states, in the DFT code (108 atoms): 541 s on 16 vCPUs (Intel Xeon).", "RPBE single point, with a search for lower electronic states, in the DFT code, 3 runs (108 to 293 atoms): 24 to 97 s each on one H200.", "r²SCAN relaxation, 11 runs (293 atoms): 298 to 799 s each on 16 vCPUs (AMD EPYC, Intel Xeon, Intel Xeon 6975P-C, Intel Xeon Platinum 8488C).", "r²SCAN single point, with a search for lower electronic states, in the DFT code, 8 runs (293 atoms): 1,444 to 2,179 s each on 32 vCPUs (AMD EPYC, Intel Xeon).", "PBEsol single point, with a search for lower electronic states, in the DFT code, 2 runs (293 atoms): 42 to 79 s each on one H200.", "RPBE single point, with a search for lower electronic states, in the DFT code, 4 runs (293 to 294 atoms): 53 to 102 s each on one H100.", "r²SCAN relaxation, 11 runs (293 to 294 atoms): 18 to 79 s each on one H100.", "r²SCAN single point, with a search for lower electronic states, in the DFT code, 4 runs (293 to 294 atoms): 270 to 391 s each on one H100."]}